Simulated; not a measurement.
{"formula": "Lu3Tl5", "space_group": "Cmcm", "property": "relaxed structure and formation energy", "method": {"name": "r²SCAN", "program": "our DFT code", "known_error": "On alloys and other crystals with few anions or none in our tests, it missed measured formation enthalpies by 0.05 eV per atom and volumes by 1.5% on average. Its competing phases and elements may have used any of our builds. Put on one zero, their energies agreed within 0.13 meV per atom in nine of ten, but about one magnetic run in fifty ended in another state."}, "notes": ["DFT took every step of the relaxation. No distortion of lower symmetry was looked for, except any that an order of spins or orbitals brings, so the crystal may be unstable against one.", "The values with spin–orbit coupling rest on a further run, with no atom moved. All the others leave it out. In our tests on six compounds, our DFT code and VASP differed by 0.01 eV per atom on average in the coupling's effect on the formation energy.", "The hull is built from a list of measured and predicted phases of these elements, in the same method. Most of those were relaxed by a learned potential and then loosely by DFT, which in a few left the potential's cell as it was.", "Without spin–orbit coupling, which lowers free atoms of Tl, Pb, Bi and Po, the cohesive energy is too high.", "The states at the Fermi level are averaged over about 0.1 eV.", "A label such as Lu1 counts that element's sites, in the structure's order.", "The formation energy is relative to hcp Lu (ferromagnetic in r²SCAN, unlike the real metal; the moments lower that metal by about 25 meV per Lu atom) and hcp Tl."], "structure": {"cell": {"a": 9.881, "b": 7.959, "c": 10.384}, "sites": [["Lu", "4c", 0, 0.1025, 0.25], ["Lu", "8e", 0.2904, 0, 0], ["Tl", "4c", 0, 0.4979, 0.25], ["Tl", "8f", 0, 0.2021, 0.534], ["Tl", "8g", 0.224, 0.7873, 0.25]], "relaxed_in": "r²SCAN", "before_relaxation": {"source": "a calculated one from the Materials Project", "space_group": "Cmcm", "cell": {"a": 10.184, "b": 7.849, "c": 10.65}, "sites": [["Lu", "4c", 0, 0.1049, 0.25], ["Lu", "8e", 0.289, 0, 0], ["Tl", "4c", 0, 0.4977, 0.25], ["Tl", "8f", 0, 0.204, 0.5385], ["Tl", "8g", 0.2285, 0.787, 0.25]]}}, "values": {"formation_energy_eV_per_atom": -0.248, "energy_above_hull_meV_per_atom": 13, "cohesive_energy_eV_per_atom": 3.17, "band_gap_eV": 0.0, "states_at_fermi_level_per_eV_per_atom": 0.47, "unenhanced_sommerfeld_coefficient_mJ_per_K2_per_mol_of_atoms": 1.11, "density_g_per_cm3": 12.58, "volume_Å3_per_atom": 25.52, "magnetic_order": "none", "formation_energy_with_spin_orbit_eV_per_atom": -0.301, "band_gap_with_spin_orbit_eV": 0.0, "states_at_fermi_level_with_spin_orbit_per_eV_per_atom": 0.49, "dimensions_of_bonding": 3, "is_polar": false, "nearest_neighbours_Å": {"Lu–Tl": 3.05}, "neighbours": {"Lu1": "9 Tl at 3.05 to 3.34 Å", "Lu2": "10 Tl at 3.17 to 3.46 Å", "Tl1": "5 Lu (1 at 3.15 and 4 at 3.32 Å) and 8 Tl (6 at 3.19 to 3.28 and 2 at 3.77 Å)", "Tl2": "6 Lu at 3.05 to 3.31 Å and 5 Tl (4 at 3.15 to 3.29 and 1 at 3.77 Å)", "Tl3": "6 Lu at 3.10 to 3.46 Å and 4 Tl (2 at 3.15, 1 at 3.19 and 1 at 3.20 Å)"}, "shortest_distances_of_other_pairs_Å": {"Lu–Lu": 3.95}, "lowest_mixture_of_other_formulas": [{"formula": "LuTl2", "space_group": "Cmmm", "share_of_atoms": 0.781, "formation_energy_eV_per_atom": -0.236, "structure_is_by_analogy": true}, {"formula": "Lu11Tl10", "space_group": "I4/mmm", "share_of_atoms": 0.219, "formation_energy_eV_per_atom": -0.352, "structure_is_by_analogy": true}], "energy_above_that_mixture_meV_per_atom": 13}, "notes_on_the_results": {"notes": ["Another structure of this formula, one built by analogy with a form of Lu₃Ga₅, in space group Pnma, lies 6 meV per atom below the crystal. That structure has a formation energy of −0.254 eV per atom and 25.5 Å³ per atom, and is listed with 32 atoms in its primitive cell. On its own mesh of k-points, that structure's gap is zero in r²SCAN.", "No lower state came from starting with parallel or opposed spins."]}, "run_times": {"relaxation_and_ground_state": ["Our DFT code, r²SCAN single point, 4 runs (16 atoms): from 17 s (96 k-points, light settings) to 44 s (32 k-points, spin-polarised) on 4 vCPUs, summing to 1.8 min.", "Our DFT code, r²SCAN single point, 18 runs: from 10 s to 33 s (both of those: 16 atoms, 96 k-points, spin-polarised, light settings) on 16 vCPUs (AMD EPYC), summing to 5.5 min.", "Our DFT code, r²SCAN relaxation, 5 runs (16 atoms): from 15 s (108 k-points, 3 steps) to 23 s (96 k-points, 7 steps) on 16 vCPUs (AMD EPYC), summing to 93 s.", "Our DFT code, r²SCAN single point with band energies (16 atoms, 108 k-points, bands at 147 k-points): 25 s on 16 vCPUs (AMD EPYC).", "Our DFT code, r²SCAN single point with density of states (16 atoms, 63 k-points, 504-point k-mesh for the density of states): 20 s on 16 vCPUs (AMD EPYC).", "Our DFT code, r²SCAN+SOC single point with density of states (16 atoms, 63 k-points, 504-point k-mesh for the density of states): 76 s on 16 vCPUs (AMD EPYC).", "Together these used 2.5 vCPU-hours."]}}